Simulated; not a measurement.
{"formula": "CaV2O4", "space_group": "R3m", "property": "band gap and magnetic moments under pressure", "method": {"name": "r²SCAN+U (U = 1 eV on V), from cells of slightly less and more volume with the shape and atoms relaxed, at 0 K", "program": "dft", "known_error": "In our tests of r²SCAN on nine mostly stiff crystals without moments, the gap's dE/d ln V was on average 1.0 eV from the measured one and its dE/dP 7 meV per GPa, though a soft crystal's error per GPa can be many times that, and those tests say nothing of a magnet's slopes."}, "notes": ["The remaining notes are on the crystal's structure and ground state.", "In our tests on oxides, the gap in r²SCAN with a U missed measured ones by 0.5 eV on average, and was about as often too wide as too narrow.", "r²SCAN+U can choose the wrong magnetic order, or give one to a crystal that really has none."], "caution": "The crystal's structure or ground state is in some doubt; see the notes after the results.", "structure": {"cell": {"a": 6.105, "c": 15.719}, "sites": [["Ca", "3a", 0, 0, 0], ["Ca", "3a", 0, 0, 0.3758], ["V", "3a", 0, 0, 0.6201], ["V", "9b", 0.1695, 0.8305, 0.8327], ["O", "3a", 0, 0, 0.2357], ["O", "3a", 0, 0, 0.7458], ["O", "9b", 0.1481, 0.8519, 0.1016], ["O", "9b", 0.1701, 0.8299, 0.5715]], "relaxed_in": "r²SCAN+U (U = 1 eV on V)", "starting_structure": "a calculated one from the Materials Project"}, "values": {"gap_slope_with_pressure_meV_per_GPa": -13.2, "gap_slope_with_log_volume_eV": 1.96, "least_direct_gap_slope_with_log_volume_eV": 1.75, "log_moment_slope_with_log_volume": 0.26, "hydrostatic_bulk_modulus_GPa": 148}, "ground_state": {"method": "r²SCAN+U", "program": "dft", "energy_above_hull_meV_per_atom": 136, "band_gap_eV": 1.21, "magnetic_order": "antiferromagnetic"}, "notes_on_the_results": {"notes": ["With 2% less and more volume (steps of 0.02 in ln V), and the shape and atoms relaxed, in the same magnetic order, the pressure changes by +3.09 and −2.84 GPa, which is a bulk modulus of 148 GPa. Each 1% of volume changes a by 0.39% and c by 0.22%.", "The r²SCAN+U gap changes by −41 meV when squeezed and by +37 meV when stretched, so dE/d ln V is 1.96 eV and dE/dP is −13.2 meV per GPa.", "The least direct gap changes by −35 meV when squeezed and by +35 meV when stretched, so its dE/d ln V is 1.75 eV and its dE/dP is −11.8 meV per GPa.", "The integral of the spin density's size, which is 0.59 μB per atom, changes by −0.54% when squeezed and by +0.51% when stretched, so d ln m/d ln V is 0.26.", "The remaining notes are on the crystal's structure and ground state.", "The crystal lies 136 meV per atom above another structure of this formula, one from the Materials Project in space group P2_1/c.", "In its magnetic order, a distortion strains the crystal by up to 0.5% and shifts atoms by up to 0.03 Å, which is averaged out in the structure that is given."]}, "run_times": {"this_property": ["r²SCAN+U relaxation in a fixed cell, 7 runs (28 atoms, 120 k-points, spin-polarised): from 1.8 min (3 steps) to 4.9 min (5 steps) on 16 vCPUs (Intel Xeon), summing to 22 min.", "r²SCAN+U single point with band energies, 3 runs (28 atoms, 120 k-points, spin-polarised): from 73 s to 2.2 min (both of those: bands at 51 k-points) on 16 vCPUs (Intel Xeon), summing to 5.3 min.", "Together these used 7.3 vCPU-hours."]}}